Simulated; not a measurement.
{"formula": "MnSnGeO5", "space_group": "C2/c", "property": "electronic permittivity and Born charges", "method": {"name": "HSE06 perturbation theory, with the ions held, on the structure from r²SCAN+U (U = 1.7 eV on Mn), in its magnetic order", "program": "dft", "known_error": "In our tests of HSE06 on 15 magnetic insulators, beside four in which it gave no value or didn't finish, the electronic permittivity was typically 6% from the measured one, and no crystal's mean error was much over 10%, except in two compounds of Eu, whose values were 20 and 51% too high."}, "notes": ["The indices and the reflectance, at normal incidence, hold well below the gap and above the vibrations, and the polarisability is by Clausius and Mossotti's relation. A single permittivity is a mean over directions, and the single index and the reflectance follow from the mean electronic permittivity. The principal indices are listed lowest first, and the birefringence is their spread.", "Tensors have x along a and y in the plane of a and b, and a Born tensor is that of the atom at its site's listed position, with a row for each direction of the field. An element's sites are numbered in the structure's order.", "The values leave out spin–orbit coupling.", "The remaining notes are on the crystal's structure and ground state.", "In our tests on oxides of divalent Mn or Ni, the gap in r²SCAN with a U was mostly too narrow, by up to 1.8 eV.", "r²SCAN+U can choose the wrong magnetic order, or give one to a crystal that really has none."], "caution": "Some of these results are doubtful; see the notes after them.", "values": {"electronic_permittivity": 3.57, "refractive_index": 1.89, "principal_refractive_indices": [1.86, 1.886, 1.92], "birefringence": 0.06, "reflectance_below_the_gap": 0.095, "electronic_polarisability_Å3_per_formula_unit": 10.8, "electronic_permittivity_tensor": [[3.52, 0, 0.05], [0, 3.69, 0], [0.05, 0, 3.5]], "born_charges_e": [{"site": "Mn", "mean": 2.52, "tensor": [[2.55, 0, 0.32], [0, 2.87, 0], [0.24, 0, 2.14]]}, {"site": "Sn", "mean": 4.23, "tensor": [[4.16, 0.03, -0.19], [0.07, 4.13, -0.01], [0.4, 0.11, 4.39]]}, {"site": "Ge", "mean": 3.31, "tensor": [[3.19, 0, 0.25], [0, 3.66, 0], [-0.37, 0, 3.07]]}, {"site": "O1", "mean": -2.04, "tensor": [[-1.61, 0, 0.51], [0, -2.11, 0], [0.43, 0, -2.4]]}, {"site": "O2", "mean": -2.01, "tensor": [[-1.95, 0.31, 0.12], [0.24, -2.26, -0.48], [0.13, -0.43, -1.83]]}, {"site": "O3", "mean": -1.99, "tensor": [[-2.19, -0.36, -0.58], [-0.33, -2.01, -0.19], [-0.48, -0.24, -1.77]]}]}, "structure": {"cell": {"a": 6.681, "b": 8.808, "c": 7.299, "beta": 113.77}, "sites": [["Mn", "4e", 0, 0.3312, 0.25], ["Sn", "4a", 0, 0, 0], ["Ge", "4e", 0, 0.6767, 0.25], ["O", "4e", 0, 0.0967, 0.25], ["O", "8f", 0.126, 0.2077, 0.6322], ["O", "8f", 0.1737, 0.4527, 0.9232]], "relaxed_in": "r²SCAN+U (U = 1.7 eV on Mn)", "starting_structure": "a calculated one from the Alexandria database"}, "ground_state": {"method": "r²SCAN+U", "program": "dft", "energy_above_hull_meV_per_atom": 44, "magnetic_order": "antiferromagnetic"}, "notes_on_the_results": {"notes": ["Those differ slightly, which adds to the error of any difference between the runs, and can by itself fail a check.", "The field's k-mesh was a little too coarse. So HSE06's response is corrected by half of the change that PBEsol+U shows from that mesh to a converged one, since HSE06's electronic permittivity changed by about that share in our tests. Uncorrected, the mean electronic permittivity is 3.55.", "The structure's stability wasn't tested in HSE06. In r²SCAN+U a vibration at Γ is imaginary, at 86i cm⁻¹."]}, "run_times": {"this_property": ["HSE06 single point (16 atoms, 24 k-points, spin-polarised): 66 s on 16 vCPUs (Intel Xeon).", "HSE06 DFPT permittivity and Born charges with their ground state (16 atoms, 24 k-points, spin-polarised): 34 min on 16 vCPUs (Intel Xeon).", "PBEsol+U single point (16 atoms, 48 k-points, spin-polarised): 16 s on 4 vCPUs (AMD EPYC).", "PBEsol+U single point (16 atoms, 245 k-points, spin-polarised): 23 s on 16 vCPUs (Intel Xeon).", "PBEsol+U single point with band energies, 3 runs (16 atoms, 245 k-points, spin-polarised): from 28 s (bands at 17 k-points) to 41 s (bands at 108 k-points) on 16 vCPUs (Intel Xeon), summing to 1.7 min.", "PBEsol+U DFPT permittivity and Born charges with their ground state (16 atoms, 24 k-points, spin-polarised): 88 s on 16 vCPUs (Intel Xeon).", "PBEsol+U DFPT permittivity and Born charges with their ground state (16 atoms, 84 k-points, further k-points of its own for the field's response, spin-polarised): 1.7 min on 16 vCPUs (Intel Xeon).", "Together these used 11 vCPU-hours."]}}